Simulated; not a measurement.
{"formula": "Tl3Sc2PuS6", "space_group": "C2/m", "property": "altermagnetism and spin splitting", "method": {"name": "r²SCAN", "program": "dft", "known_error": "Its classing of a given order agreed with a second analysis for all 137 antiferromagnets in our tests, so it is as sure as the calculated order and structure."}, "notes": ["These values belong to the calculated collinear order, which may well not be the real one, and another order would have others.", "In the calculated order, spins are opposed in half of the Pu–Pu pairs at 6.76 Å and in all at 6.80 Å. The real crystal's pattern can be another.", "The values leave out spin–orbit coupling.", "The remaining notes are on the crystal's structure and ground state.", "A partly filled 5f shell has several states in r²SCAN, and a calculation can end in one that is up to 0.1 eV per atom above the lowest, with another gap and another ranking of the magnetic orders.", "The moments on plutonium are the spins alone, without the orbital moment, which opposes the spin and is usually as large or larger. The real moments on plutonium, and their order, may be quite different, or they may vanish. With five 5f electrons plutonium's real moment is about 1 μB at most, and with six it is zero, so a larger spin here doesn't mean a larger real moment.", "r²SCAN puts the filled 5f levels of plutonium too high and the empty ones too low, so the real gap may be much wider than r²SCAN's.", "With spin–orbit coupling a gap in r²SCAN is usually too narrow, so it needn't be nearer the real one than the gap without.", "r²SCAN can choose the wrong magnetic order, or give one to a crystal that really has none."], "caution": "The crystal's structure or ground state is in some doubt; see the notes after the results.", "structure": {"cell": {"a": 6.797, "b": 11.695, "c": 7.78, "beta": 106.75}, "sites": [["Tl", "2a", 0, 0, 0], ["Tl", "4g", 0, 0.3361, 0], ["Sc", "4h", 0, 0.1664, 0.5], ["Pu", "2d", 0, 0.5, 0.5], ["S", "4i", 0.211, 0, 0.6896], ["S", "8j", 0.2403, 0.3243, 0.6933]], "relaxed_in": "r²SCAN", "starting_structure": "a calculated one from the Alexandria database"}, "values": {"is_altermagnet": false, "largest_spin_moment_within_a_sphere_μB": 4.69}, "ground_state": {"method": "r²SCAN", "program": "dft", "energy_above_hull_meV_per_atom": 11, "magnetic_order": "antiferromagnetic", "kind_of_order_is_decided_in_this_method": false}, "notes_on_the_results": {"notes": ["It isn't an altermagnet, since a translation takes one spin's atoms to the other's, which makes the two spins' bands the same at every k-point. None of the orders that were searched is one.", "The remaining notes are on the crystal's structure and ground state.", "The magnetic order is undecided, since the lowest states are too close to rank with confidence.", "The gap depends on the order: in r²SCAN and on the same k-points, another state, with a net moment of 5.0 μB per formula unit, has a gap that is 0.12 eV narrower."]}}